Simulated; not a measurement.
{"film": "Co", "face": "Co(0001)", "precursor": "Co(Me-amd)2", "co_reactants": ["O3"], "abbreviations": {"HMe-amd": "N,N'-dimethylacetamidine, C4H10N2", "Me-amd": "N,N'-dimethylacetamidinate, C4H9N2"}, "about": "A calculated cycle of thermal atomic layer deposition (ALD), in growth on one face of the film itself, so it says nothing of nucleation on another material. Its values are calculated, and use a measurement only where they say so. The precursor and the process may never have been tried, and volatility wasn't calculated. * marks an adsorbed species, (g) a gas and (s) a solid. Formulas show which atoms are joined, and no multiple bonds.", "caveat": "In rev-vdW-DF2's tests of this slab with Cl, CO and an adatom, a finer k-mesh than the energies' moved an energy of adsorption by up to 0.02 eV (1.2%), a wider cell (where the site was the same) by 0.01 eV (0.7%), and more held layers by 0.02 eV (0.9%), where the percentages are of those energies' mean size. r²SCAN+rVV10 makes the clean slab a stronger magnet than rev-vdW-DF2 does (1.80 μB an atom against 1.67), and can stand apart on it: counted from CH₄ and H₂, it puts a C atom 0.67 eV higher, against at most 0.13 on the pure metals without spin.", "series": ["Thermal ALD on Co(0001) with O3, in which the metal's precursor changes", "Thermal ALD on Co(0001) from Co(Me-amd)2, in which the co-reactant changes", "Thermal ALD from Co(Me-amd)2 and O3, in which the film or its face changes"], "conditions": "Co(Me-amd)2 at 10 Pa for 2 s, then O3 at 100 Pa for 10 s, each followed by 5 s in vacuum.", "method": {"slab": "The slab was cut from the crystal at rev-vdW-DF2's lattice (a = 2.478, c = 4.003 Å), and is 6.0 Å thick, with its lowest 50% of atoms held. It's a magnet in rev-vdW-DF2, with up to 1.7 μB on an atom, and the learned potentials that proposed its structures take no spin.", "dft": "Plane-wave PAW DFT in our DFT code. Each adsorbed fragment and each step was calculated alone on a slab about 11 to 14 Å wide. Learned potentials proposed poses and paths, and rev-vdW-DF2 gave the structures and the adsorbates' harmonic vibrations. r²SCAN+rVV10, optB88-vdW and RPBE are single points on those. optB88-vdW is close kin to rev-vdW-DF2, so their agreement shows little. RPBE has no dispersion, and can leave a molecule unbound on those structures, which acts as a false barrier to its landing, so its kinetics means little for bulky precursors.", "network": "The steps were listed by rule: the loss of each ligand, the scissions of small fragments, chosen transfers of H and of ligands, and the ways to volatile products. A step outside that list may be faster. A metal complex or silane that any of our cycles doses is taken only in the pose in which it lands, even where a step makes it on the face. Some have a form that is lower by 0.2 to about 2 eV, so such a step can be far too slow. A larger ligand breaks down only by the one or two routes that a rough search with the learned potential PET-MAD found easiest, and takes H in one order. That choice matters: for one Ru precursor, adding other cycles' carbon fragments cut the growth 7 to 600 times, and the precursor's own deposition thousands of times.", "rates": "Harmonic transition-state theory, on the adsorbates' own modes less a saddle's lowest, with those under 50 cm⁻¹ raised to that, and ideal gases with their full entropy. There's no tunnelling, and equivalent paths count once. Diffusion and a molecule's landing in its adsorbed state are assumed to have no barrier. An atom joins or leaves a solid, with no barrier, as a bare adatom. On a flat face a lone one usually lies well above the solid, so the last ligand may leave more easily at a real step or island. A metal atom can also do so with one of the face's O, as at a kink, and in a further run with one halogen. Either can give etching, which may or may not be real. Where DFT's layers of a compound film's own elements, or of Al or Zn, gather into islands, atoms also pass straight between those and the solids, which can speed etching as well as growth, though a step's values are a lone adatom's. Other atoms first have to leave theirs.", "simulation": "Our own mean-field rate equations, with 15 sites a nm² and nothing fitted to measurements, ran from the clean face for up to 100 cycles. Residues can go on building up for thousands, so even a growth that isn't marked as still changing may later fall, or stop. By-products never return, one with a metal, Si or B but no C or H leaves no faster than its vapour pressure in that functional allows (where it isn't also a reactant, and the calculated solids and 100 Pa of O2 can make it up; RPBE's is often many powers of ten above the others', and can give false etching), and the face keeps its structure. In a cycle, residues stay on top and block the face, and a solid that their chemical potentials favour is only noted. The precursor was also run by itself, on the steps that all its cycles on this face share, and once more with its metal's carbides, nitrides, oxides and phosphides free to grow and one atomic layer of the film within reach. Any carbon of its own can also become graphite, with no barrier, in a third such run, and in no other. In those three its own O, and its N except on a nitride, are crowded as its other fragments are. No other solid has a surface of its own, so the model can miss the growth of an oxide that ends a real window. The cycles ended sooner only where they repeated exactly, or were very slow to integrate. Any others are marked as still changing if their deposit varied by over 5% plus 0.005 atoms a nm² in the last 30, unless they swing. A swing's mean can depend on the time steps. Bare foreign adatoms that are under 1e-20 a site name no solid, unless the face also holds islands of them, or bare carbon chains.", "crowding": "A fragment's binding weakens as in DFT's layers of it, or of one with the same two or more atoms other than H, and steeply beyond the densest, which a small cell can make too sharp for a large ligand. Any other, and NH3, is raised by the layer's spreading pressure times its van der Waals footprint, and if it's volatile by at most its binding. Any attraction in DFT's layers is left out, unless single atoms gather into islands. A gas with a calculated vapour pressure counts as volatile above 1e-4 Pa, a sharp switch that can itself start or stop the growth. Only this cycle's own layers lend their curves, so another cycle on this face may crowd the same fragment differently. A molecule that may lie on top of the layer takes almost no room, so one that evaporates slowly can pile up past a layer. A metal complex's saddle is raised as its reactants are, and any other by the mean of its two sides. There are no hydrogen bonds between unlike species, so NH3 and H2O are hindered too much. In 5678 of our rev-vdW-DF2 calculations of a fragment or a saddle in a layer of another, made after this rule was chosen, the mean rise was 0.52 eV, and 0.80 eV by this rule, whose mean error was 0.50 eV (77% of the rises' mean size). 40% of those layers were of O, CO, Cl or F, and 75% on pure metals. A full layer can jam, since a step's products need their whole size in it, which can give a false lack of growth. Growth can be very sensitive to those sizes: making one residue 7% smaller cut one cycle's a hundredfold, and giving fragments that differ only in H their own sizes, in place of one, moved some onsets by over 200 K, in several functionals alike. The model also assumes that H crowds only H, that bare metal atoms crowd only each other, that a co-reactant's own O, N, halogen, Si, B, Al or Zn species crowd only each other (but for O beside a halide or oxide precursor), and that all the rest crowd each other. In DFT's layers those groups do crowd each other. The assumption stands in for a real layer's defects and for reactions on top of it, so the groups' amounts can add up to more than a real face holds. One further run has a single group. Where a layer was calculated in two cells, and its lone fragment binds more strongly in the wider one than in the narrower, that gain is left out, as is any smaller repulsion."}, "checks_against_measurements": ["This model missed our pass mark against published processes (70% of each outcome right, and temperatures within 50 K, better than guessing their median and 75% in order). So did an earlier version, whose cases guided its changes. It ran at its own doses, on flat faces, and is fitted to no case, but wasn't built blind to any. Growth counted, self-limited or not, at any temperature that the paper tried, unless one foreign solid stayed favoured. The figures are rev-vdW-DF2's. Its new cases are too few for a pass. Of 6 processes that grew the metal, it grew it in 3, but all of those are just old cases with one more dose. In 6 that grew an oxide or a nitride, it grew no metal, but nothing else either. For 7 precursors, its temperatures of decomposition were a mean 219 K from the published ones (42% of the absolute temperature; +162 K with its sign), or 120 K (23%; +40 K) if their carbon can become graphite, against 85 K for guessing their median. Many of the published ones are only upper bounds, and one is disputed. On the old cases, which are no test of the changes, it grew the metal in 19 of the 24 that did (RPBE in 4, and rev-vdW-DF2 in 2 if every adsorbate crowds every other), and wrongly in 3 of the 11 that didn't. It was off by 78 K (16%; +58 K) in 18 lowest reported temperatures of growth, against 47 K for guessing, and by 267 K (50%; +255 K) in 8 of decomposition, or 126 K (24%; +37 K) with graphite, against 86 K. Temperatures outside 50 to 650 °C count as those ends, and without graphite 9 of the 15 precursors didn't decompose below 650 °C. Most of the processes that grew the metal burn the ligands of Ru, Rh or Ir, and none confirms the model's growth from a chloride, or of a silicide or an aluminide.", "The model also missed our pass mark on published processes for Co, Cu, Ni, Pt, W and four nitrides, with no silicide or aluminide among them. They were listed beforehand, but the model was then changed after runs on closely related cycles, and a few weren't calculated. In rev-vdW-DF2 it grew the metal in 13 of 15 that did (7 if every adsorbate crowds every other, and 4 in RPBE), though two of those were only a Cu precursor's own decomposition. The count stayed at 13 until more of nitrogen's steps were added, which made it 14, but that came after these results had been seen, so the gain is no test. It grew the metal in just 2 of 12 more that had been set aside as poorer tests. It grew a conducting nitride in 2 of 10 that did, and only from 450 °C. Of 28 that gave an oxide, another nitride or nothing, it wrongly grew the conductor in 11 (4 with that crowding), and nothing in 14. With O₂ or O₃ as the only co-reactant, all 12 processes of Co, Cu, Ni and W really gave oxides, but it gave the metal in 7. It was off by a mean 122 K (23% of the absolute temperature; +89 K with its sign) in 11 lowest reported temperatures of growth, most of all on the nitrides, against 79 K for guessing their median. In 11 temperatures of decomposition, many only bounds and none on Cu or Ni, it was off by 264 K (51%; +264 K), or 135 K (26%; +84 K) with graphite, against 66 K. Those figures count as 650 °C the 2 that didn't grow below that, and the 7 that didn't decompose (1 with graphite).", "Against the tabulated enthalpies of 26 whole reactions of 12 precursors (halides, carbonyls and RuO₄), for each molecule of precursor, the mean absolute error was 1.57 eV (47% of the mean size) in rev-vdW-DF2, 1.59 (47%) in r²SCAN+rVV10, 1.94 (57%) in optB88-vdW and 1.76 (52%) in RPBE. Every one was too far uphill in every method, so the methods' spread doesn't show this error. VASP repeated three of them in all but RPBE, and was a further 0.05 to 0.36 eV uphill (2% to 13% of the error). In rev-vdW-DF2, 93 differences between them of over 0.3 eV (5.1 on average) were 15% off, and 95% had the right sign. So rev-vdW-DF2 missed our pass mark (0.5 eV and 15%). For 3 that burn two precursors' ligands, the mean absolute error was 5.53 eV (8.9% of the mean size) in rev-vdW-DF2, 4.46 (7.1%) in r²SCAN+rVV10, 5.67 (9.1%) in optB88-vdW and 4.88 (7.8%) in RPBE. So rev-vdW-DF2 missed our pass mark (the same).", "Against 15 barriers of small molecules on Ru, Rh, Ir and NiAl, derived from measurements (three are those of functionals that match molecular beams, one of them RPBE), the mean absolute error was 0.41 eV (46% of the mean size) in rev-vdW-DF2, 0.50 (55%) in r²SCAN+rVV10, 0.35 (39%) in optB88-vdW and 0.16 (18%) in RPBE. On average rev-vdW-DF2 put the 7 from the gas 0.56 eV (77%) too low, the 5 splittings on the surface 0.29 eV (31%) too low and the 3 recombinations 0.28 eV (22%) too high. In rev-vdW-DF2, 29 differences between them of over 0.2 eV (0.87 on average) were 58% off, and 86% had the right sign. So rev-vdW-DF2 missed our pass mark (0.2 eV and 25%, with differences under 50% off and 85% right in sign). RPBE met it. Trends between faces are barely tested. No measured case had a halogen, a precursor or a large ligand, or was on Mo or a silicide.", "Against 9 binding energies of H, O and small molecules on Ru, Rh and Ir, derived from measurements, the mean absolute error was 0.33 eV (29% of the mean size) in rev-vdW-DF2, 0.49 (43%) in r²SCAN+rVV10, 0.33 (29%) in optB88-vdW and 0.29 (25%) in RPBE. In rev-vdW-DF2, all of them were too strong. RPBE's error is mostly that of NH₃ and two alkanes, which it binds too weakly or not at all. In rev-vdW-DF2, 7 differences between them of over 0.2 eV (0.61 on average) were 25% off, and 100% had the right sign. So rev-vdW-DF2 missed our pass mark (0.2 eV and 25%, with differences under 50% off and 85% right in sign). Trends between faces are barely tested. No measured case had a halogen, a precursor or a large ligand, or was on Mo or a compound."], "this_network": {"fragments": 84, "steps": {"with a saddle": 158, "with no saddle on their lowest proposed path": 2, "with an estimated top": 1, "dropped, since a fragment of theirs falls apart by itself": 1, "left out for want of a value": 1}, "layers": 17, "left_out": ["CH3NH2* → CH3* + NH2*"]}, "how_steps_are_given": "Each functional's list is the reaction energy and the barrier (electronic, in eV), and log10 of the rate constant per second at 200, 300 and 400 °C. All are for the bare face, and count from reactants that lie apart, so crowding changes them. A rate is the constant times each reactant's coverage, and a landing's is for one site at its dose's pressure. The bonds and the prefactor are rev-vdW-DF2's, and the prefactor goes with the electronic barrier at 300 °C. The lists of fastest steps rank only scissions, chosen transfers and desorption, and not additions or most other reverse steps, which may be faster.", "cycle": {"simulation": "rev-vdW-DF2's at 350 °C", "outcome": "self-limited growth", "its last cycle's balance for each Co atom, to two figures, without traces but with side reactions, which an endless supply of gas can make huge": "Co(Me-amd)2(g) + 3.5e+06 O3(g) → Co(s) + 3.8 CO2(g) + 4 HCN(g) + 0.2 CO(g) + 6.3 H2(g) + 5.2e+06 O2(g) + 0.66 H2O(g)", "route": "One closed route along that cycle's net flows, for one unit of Co. Others run beside it, so its net reaction needn't be the balance.", "net": {"reaction": "Co(Me-amd)2(g) + 8/3 O3(g) → Co(s) + 4 CO2(g) + 4 HCN(g) + 7 H2(g)", "electronic energy, and free energy at 200, 300 and 400 °C with each gas at 1 bar, in eV": {"rev-vdW-DF2": [-12.77, -21.38, -22.85, -24.32], "r²SCAN+rVV10": [-12.88, -21.49, -22.96, -24.44], "optB88-vdW": [-13.21, -21.82, -23.29, -24.76], "RPBE": [-14.2, -22.81, -24.28, -25.76]}, "agreement": "The functionals agree on the sign at 300 °C, where they differ by up to 1.43 eV, or 6% of its mean size.", "by_other_methods": {"about": "Enthalpy at 298 K, partly from measurement. The gases and the solid's free atoms are in each method, in Gaussians, with rev-vdW-DF2's vibrations. The atoms condense by their elements' measured enthalpies of sublimation (CRC Handbook, 2000), and a compound forms from its elements in rev-vdW-DF2. It has no spin–orbit coupling, whose lowering of a heavy atom would put deposition further downhill. No rate or simulation uses it. Against the tabulated enthalpies of 12 reductions of gaseous halides and oxides by H₂, the mean absolute error was 0.46 eV (20% of the mean size) in ωB97M-V, 0.55 (23%) in ωB97M(2) and 0.35 (15%) in CCSD(T). So ωB97M-V missed our pass mark (0.5 eV and 15%). On the 26 reactions by which the slabs' methods were checked, the mean absolute error was 0.72 eV (21% of the mean size) in ωB97M-V, 0.85 (25%) in ωB97M(2) and 0.32 (9.4%) in CCSD(T). On the 3 that burn ligands, the mean absolute error was 1.68 eV (2.7% of the mean size) in ωB97M-V, 1.68 (2.7%) in ωB97M(2) and 0.32 (2.1%) in CCSD(T) (on the 1 that gave a value). No scored case had Rh or Ir. The double hybrid ωB97M(2) can break down on Ni and Co complexes: it gives 4.0 eV for Ni(CO)4 → Ni + 4 CO, over twice CCSD(T)'s 1.9. No scored case had Co.", "enthalpy_at_25_°C_eV": {"ωB97M-V": -16.53, "ωB97M(2)": -16.71}}}, "doses": [{"dose": "Co(Me-amd)2", "sum": "Co(Me-amd)2(g) → Co(s) + 4 HCN(g) + 7 H2(g) + 4 C*", "steps": [{"step": "Co(Me-amd)2(g) → Co(Me-amd)2*", "rev-vdW-DF2": [-3.46, 0.0, 3.7, 3.7, 3.7], "r²SCAN+rVV10": [-3.56, 0.0, 3.7, 3.7, 3.7], "optB88-vdW": [-3.42, 0.0, 3.7, 3.7, 3.7], "RPBE": [0.11, 0.11, -9.7, -9.4, -9.1]}, {"step": "Co(Me-amd)2* → Co(CH3NC(CH3)NCH2)(Me-amd)* + H*", "rev-vdW-DF2": [-0.06, 0.66, 7.4, 8.3, 9.0], "r²SCAN+rVV10": [0.13, 0.83, 5.5, 6.8, 7.7], "optB88-vdW": [0.06, 0.78, 6.1, 7.3, 8.1], "RPBE": [0.32, 1.0, 3.8, 5.4, 6.5], "bonds_at_the_saddle": "C–H 1.49 Å", "log10_prefactor": 14.2}, {"step": "Co(CH3NC(CH3)NCH2)(Me-amd)* → Co(Me-amd)* + CH3NC(CH3)NCH2*", "rev-vdW-DF2": [0.12, 0.94, 4.4, 6.2, 7.4], "r²SCAN+rVV10": [-0.26, 0.5, 9.1, 10.0, 10.7], "optB88-vdW": [0.0, 0.89, 4.9, 6.6, 7.7], "RPBE": [-0.83, 0.72, 6.8, 8.1, 9.1], "bonds_at_the_saddle": "Co–N 3.36 Å", "log10_prefactor": 14.4}, {"step": "Co(Me-amd)* → Co* + Me-amd*", "rev-vdW-DF2": [0.01, 0.22, 10.8, 11.1, 11.4], "r²SCAN+rVV10": [-0.04, 0.31, 9.8, 10.4, 10.8], "optB88-vdW": [0.03, 0.2, 11.0, 11.3, 11.6], "RPBE": [0.01, 0.17, 11.2, 11.5, 11.7], "bonds_at_the_saddle": "Co–N 2.85 Å", "log10_prefactor": 13.1}, {"step": "Me-amd* → CH3NC(CH3)NCH2* + H*", "rev-vdW-DF2": [-0.08, 0.61, 8.0, 8.9, 9.5], "r²SCAN+rVV10": [0.13, 0.75, 6.4, 7.6, 8.4], "optB88-vdW": [-0.01, 0.71, 6.9, 8.0, 8.8], "RPBE": [0.08, 0.76, 6.4, 7.5, 8.4], "bonds_at_the_saddle": "C–H 1.53 Å", "log10_prefactor": 14.2}, {"step": "CH3NC(CH3)NCH2* → CH3NC(CH3)NCH* + H*", "times": "2", "rev-vdW-DF2": [-0.24, 0.3, 11.1, 11.5, 11.8], "r²SCAN+rVV10": [-0.26, 0.26, 11.6, 11.9, 12.1], "optB88-vdW": [-0.15, 0.42, 9.9, 10.5, 10.9], "RPBE": [-0.13, 0.43, 9.8, 10.4, 10.8], "bonds_at_the_saddle": "C–H 1.58 Å", "log10_prefactor": 14.2}, {"step": "CH3NC(CH3)NCH* → CH3NC(CH3)NC* + H*", "times": "2", "rev-vdW-DF2": [-0.18, 1.0, 3.0, 4.6, 5.7], "r²SCAN+rVV10": [-0.09, 1.31, -0.3, 1.9, 3.4], "optB88-vdW": [-0.19, 1.11, 1.9, 3.7, 4.9], "RPBE": [-0.34, 1.42, -1.4, 0.9, 2.6], "bonds_at_the_saddle": "C–H 1.62 Å", "log10_prefactor": 13.4}, {"step": "CH3NC(CH3)NC* → CH2NC(CH3)NC* + H*", "times": "2", "rev-vdW-DF2": [0.01, 0.74, 5.8, 7.0, 7.8], "r²SCAN+rVV10": [-0.23, 0.78, 5.4, 6.6, 7.5], "optB88-vdW": [0.17, 0.86, 4.5, 5.9, 6.8], "RPBE": [0.43, 0.99, 3.1, 4.7, 5.8], "bonds_at_the_saddle": "C–H 1.54 Å", "log10_prefactor": 13.5}, {"step": "CH2NC(CH3)NC* → CHNC(CH3)NC* + H*", "times": "2", "rev-vdW-DF2": [-0.24, 0.38, 10.2, 10.7, 11.1], "r²SCAN+rVV10": [0.02, 0.54, 8.5, 9.3, 9.9], "optB88-vdW": [-0.21, 0.42, 9.7, 10.3, 10.8], "RPBE": [-0.25, 0.46, 9.3, 10.0, 10.5], "bonds_at_the_saddle": "C–H 1.59 Å", "log10_prefactor": 14.0}, {"step": "CHNC(CH3)NC* → CNC(CH3)NC* + H*", "times": "2", "rev-vdW-DF2": [-0.55, 0.23, 12.5, 12.8, 13.0], "r²SCAN+rVV10": [-0.6, 0.12, 13.0, 13.1, 13.1], "optB88-vdW": [-0.53, 0.27, 12.1, 12.4, 12.7], "RPBE": [-0.7, 0.07, 13.0, 13.1, 13.1], "bonds_at_the_saddle": "C–H 1.39 Å", "log10_prefactor": 14.8}, {"step": "CNC(CH3)NC* → CNC(CH2)NC* + H*", "times": "2", "rev-vdW-DF2": [0.61, 1.38, -1.5, 0.8, 2.4], "r²SCAN+rVV10": [0.6, 1.53, -3.1, -0.5, 1.3], "optB88-vdW": [0.64, 1.55, -3.3, -0.7, 1.1], "RPBE": [0.74, 2.1, -9.2, -5.5, -3.0], "bonds_at_the_saddle": "C–H 1.53 Å", "log10_prefactor": 13.0}, {"step": "CNC(CH2)NC* → CH2CNC* + CN*", "times": "2", "rev-vdW-DF2": [0.28, 1.16, 0.7, 2.7, 4.1], "r²SCAN+rVV10": [0.17, 1.3, -0.8, 1.5, 3.1], "optB88-vdW": [0.38, 1.28, -0.6, 1.7, 3.2], "RPBE": [0.86, 1.76, -5.8, -2.6, -0.4], "bonds_at_the_saddle": "N–C 1.98 Å", "log10_prefactor": 12.9}, {"step": "CH2CNC* → CH2C* + CN*", "times": "2", "rev-vdW-DF2": [-0.82, 0.32, 10.4, 11.0, 11.4], "r²SCAN+rVV10": [-1.02, 0.19, 11.8, 12.2, 12.4], "optB88-vdW": [-0.85, 0.3, 10.6, 11.2, 11.6], "RPBE": [-0.83, 0.27, 11.0, 11.5, 11.8], "bonds_at_the_saddle": "N–C 1.78 Å", "log10_prefactor": 13.9}, {"step": "CH2C* → CHC* + H*", "times": "2", "rev-vdW-DF2": [-0.21, 0.66, 7.3, 8.3, 8.9], "r²SCAN+rVV10": [-0.42, 0.54, 8.5, 9.3, 9.8], "optB88-vdW": [-0.1, 0.79, 5.9, 7.1, 8.0], "RPBE": [-0.03, 0.85, 5.3, 6.6, 7.5], "bonds_at_the_saddle": "C–H 1.37 Å", "log10_prefactor": 14.0}, {"step": "CHC* → CH* + C*", "times": "2", "rev-vdW-DF2": [0.49, 1.36, -1.0, 1.4, 3.2], "r²SCAN+rVV10": [1.23, 1.84, -6.2, -2.9, -0.5], "optB88-vdW": [0.47, 1.36, -1.1, 1.3, 3.1], "RPBE": [0.66, 1.48, -2.4, 0.3, 2.2], "bonds_at_the_saddle": "C–C 1.91 Å", "log10_prefactor": 13.3}, {"step": "CH* → C* + H*", "times": "2", "rev-vdW-DF2": [0.28, 1.03, 3.3, 5.1, 6.3], "r²SCAN+rVV10": [0.4, 1.22, 1.3, 3.4, 4.9], "optB88-vdW": [0.33, 1.09, 2.7, 4.5, 5.9], "RPBE": [0.44, 1.2, 1.6, 3.6, 5.1], "bonds_at_the_saddle": "C–H 1.66 Å", "log10_prefactor": 14.2}, {"step": "CN* + H* → HCN*", "times": "4", "rev-vdW-DF2": [-0.03, 0.89, 4.2, 5.9, 7.0], "r²SCAN+rVV10": [0.04, 1.07, 2.4, 4.3, 5.7], "optB88-vdW": [-0.03, 0.91, 4.0, 5.7, 6.9], "RPBE": [-0.04, 0.91, 4.0, 5.7, 6.9], "bonds_at_the_saddle": "C–H 1.60 Å", "log10_prefactor": 13.7}, {"step": "HCN* → HCN(g)", "times": "4", "rev-vdW-DF2": [1.91, 1.91, -3.1, 0.4, 2.8], "r²SCAN+rVV10": [2.08, 2.08, -4.9, -1.1, 1.5], "optB88-vdW": [1.76, 1.76, -1.4, 1.7, 3.9], "RPBE": [1.01, 1.01, 6.5, 8.3, 9.5], "log10_prefactor": 17.2}, {"step": "2 H* → H2*, with no saddle by assumption", "times": "7", "note": "Many starts of H2* fell apart as they relaxed on the learned potential PET-MAD, so the simulation lets it split and rejoin with no saddle, beside any path that has one. DFT didn't test that.", "reaction_energy_eV": {"rev-vdW-DF2": 0.81, "r²SCAN+rVV10": 0.94, "optB88-vdW": 0.78, "RPBE": 0.78}}, {"step": "H2* → H2(g)", "times": "7", "rev-vdW-DF2": [0.29, 0.29, 11.6, 12.0, 12.3], "r²SCAN+rVV10": [0.34, 0.34, 11.0, 11.6, 11.9], "optB88-vdW": [0.22, 0.22, 12.4, 12.7, 12.9], "RPBE": [0.02, 0.02, 13.0, 13.1, 13.1], "log10_prefactor": 14.6}, {"step": "Co* → Co(s)", "reaction_energy_eV": {"rev-vdW-DF2": -1.03, "r²SCAN+rVV10": -0.95, "optB88-vdW": -0.98, "RPBE": -0.94}}]}, {"dose": "O3", "sum": "8/3 O3(g) + 4 C* → 4 CO2(g)", "steps": [{"step": "O3(g) → 3 O*", "times": "8/3", "note": "No minimum was found for O3*, whose pieces stand for it.", "rev-vdW-DF2": [-9.59, 0.0, 5.1, 5.0, 5.0], "r²SCAN+rVV10": [-10.3, 0.0, 5.1, 5.0, 5.0], "optB88-vdW": [-9.73, 0.0, 5.1, 5.0, 5.0], "RPBE": [-8.24, 0.0, 5.1, 5.0, 5.0]}, {"step": "C* + O* → CO*", "times": "4", "rev-vdW-DF2": [-0.54, 1.74, -5.0, -1.8, 0.5], "r²SCAN+rVV10": [-0.79, 1.6, -3.5, -0.6, 1.5], "optB88-vdW": [-0.55, 1.76, -5.2, -1.9, 0.4], "RPBE": [-0.97, 1.66, -4.1, -1.0, 1.1], "bonds_at_the_saddle": "C–O 1.80 Å", "log10_prefactor": 13.5}, {"step": "CO* + O* → CO2*", "times": "4", "rev-vdW-DF2": [1.2, 1.43, -2.2, 0.5, 2.4], "r²SCAN+rVV10": [1.07, 1.16, 0.7, 2.8, 4.4], "optB88-vdW": [1.15, 1.41, -2.0, 0.6, 2.5], "RPBE": [0.49, 1.3, -0.8, 1.6, 3.3], "bonds_at_the_saddle": "O–C 1.59 Å", "log10_prefactor": 13.0}, {"step": "CO2* → CO2(g)", "times": "4", "rev-vdW-DF2": [0.16, 0.16, 12.5, 12.6, 12.7], "r²SCAN+rVV10": [0.23, 0.23, 11.7, 12.0, 12.1], "optB88-vdW": [0.21, 0.21, 11.9, 12.1, 12.3], "RPBE": [-0.07, 0.0, 13.0, 13.1, 13.1], "log10_prefactor": 14.0}]}]}, "competing_reactions": {"fastest_steps_of_each_reactant_and_ligand": {"Co(Me-amd)2*": [{"step": "Co(Me-amd)2* → Co(CH3NC(CH3)NCH2)(Me-amd)* + H*", "values": "as above"}, {"step": "Co(Me-amd)2* → Co(Me-amd)* + Me-amd*", "rev-vdW-DF2": [0.13, 1.0, 4.1, 5.9, 7.2], "r²SCAN+rVV10": [-0.25, 0.67, 7.6, 8.8, 9.6], "optB88-vdW": [0.07, 0.94, 4.6, 6.4, 7.6], "RPBE": [-0.59, 0.7, 7.3, 8.5, 9.4], "bonds_at_the_saddle": "Co–N 2.70 Å", "log10_prefactor": 14.7}, {"step": "Co(Me-amd)2* + O* → Co(CH3NC(CH3)NCH2)(Me-amd)* + OH*", "rev-vdW-DF2": [0.25, 1.15, 2.7, 4.6, 5.9], "r²SCAN+rVV10": [0.26, 1.0, 4.2, 5.8, 7.0], "optB88-vdW": [0.35, 1.15, 2.6, 4.5, 5.9], "RPBE": [0.57, 1.0, 4.2, 5.9, 7.0], "bonds_at_the_saddle": "C–H 1.47 Å, H–O 1.14 Å", "log10_prefactor": 14.7}, {"step": "Co(Me-amd)2* → Co(Me-amd)2(g)", "rev-vdW-DF2": [3.46, 3.46, -11.6, -5.3, -0.8], "r²SCAN+rVV10": [3.56, 3.56, -12.6, -6.1, -1.6], "optB88-vdW": [3.42, 3.42, -11.2, -4.9, -0.5], "RPBE": [-0.11, 0.0, 13.0, 13.1, 13.1], "log10_prefactor": 25.2}], "Me-amd*": [{"step": "Me-amd* → CH3NC(CH3)NCH2* + H*", "values": "as above"}, {"step": "Me-amd* + O* → CH3NC(CH3)NCH2* + OH*", "rev-vdW-DF2": [0.23, 1.25, 1.3, 3.4, 4.8], "r²SCAN+rVV10": [0.25, 1.23, 1.5, 3.5, 5.0], "optB88-vdW": [0.28, 1.32, 0.5, 2.7, 4.3], "RPBE": [0.32, 1.32, 0.5, 2.7, 4.3], "bonds_at_the_saddle": "C–H 1.45 Å, H–O 1.20 Å", "log10_prefactor": 14.3}]}, "the_precursor_alone": {"about": "One dose and purge of the precursor on the clean face at 400 °C, in rev-vdW-DF2's simulation.", "gases_given_off_less_taken_up_per_nm2": {"H2(g)": 25, "HCN(g)": 14, "Co(Me-amd)2(g)": -3.5}, "left_on_each_nm2": {"C*": 14, "C2*": 0.052}, "one_of_its_routes": "Co(Me-amd)2(g) → Co(s) + 4 HCN(g) + 7 H2(g) + 4 C*", "steps": [{"step": "Co(Me-amd)2(g) → Co(Me-amd)2*", "values": "as above"}, {"step": "Co(Me-amd)2* → Co(CH3NC(CH3)NCH2)(Me-amd)* + H*", "values": "as above"}, {"step": "Co(CH3NC(CH3)NCH2)(Me-amd)* → Co(Me-amd)* + CH3NC(CH3)NCH2*", "values": "as above"}, {"step": "Co(Me-amd)* → Co* + Me-amd*", "values": "as above"}, {"step": "Me-amd* → CH3NC(CH3)NCH2* + H*", "values": "as above"}, {"step": "CH3NC(CH3)NCH2* → CH3NC(CH3)NCH* + H*", "times": "2", "values": "as above"}, {"step": "CH3NC(CH3)NCH* → CH3NC(CH3)NC* + H*", "times": "2", "values": "as above"}, {"step": "CH3NC(CH3)NC* → CH2NC(CH3)NC* + H*", "times": "2", "values": "as above"}, {"step": "CH2NC(CH3)NC* → CHNC(CH3)NC* + H*", "times": "2", "values": "as above"}, {"step": "CHNC(CH3)NC* → CNC(CH3)NC* + H*", "times": "2", "values": "as above"}, {"step": "CNC(CH3)NC* → CNC(CH2)NC* + H*", "times": "2", "values": "as above"}, {"step": "CNC(CH2)NC* → CH2CNC* + CN*", "times": "2", "values": "as above"}, {"step": "CH2CNC* → CH2C* + CN*", "times": "2", "values": "as above"}, {"step": "CH2C* → CHC* + H*", "times": "2", "values": "as above"}, {"step": "CHC* → CH* + C*", "times": "2", "values": "as above"}, {"step": "CH* → C* + H*", "times": "2", "values": "as above"}, {"step": "CN* + H* → HCN*", "times": "4", "values": "as above"}, {"step": "HCN* → HCN(g)", "times": "4", "values": "as above"}, {"step": "2 H* → H2*, with no saddle by assumption", "times": "7", "values": "as above"}, {"step": "H2* → H2(g)", "times": "7", "values": "as above"}, {"step": "Co* → Co(s)", "values": "as above"}]}, "by_thermodynamics": {"about": "Each reactant's most favourable overall reaction by itself or with the film, whatever its rate, among the calculated solids and this network's gases, by rev-vdW-DF2's free energy at 300 °C.", "Co(Me-amd)2": {"reaction": "Co(Me-amd)2(g) → Co(s) + 7/2 C(s) + 2 N2(g) + 9/2 CH4(g)", "electronic energy, and free energy at 200, 300 and 400 °C with each gas at 1 bar, in eV": {"rev-vdW-DF2": [-3.82, -7.5, -8.17, -8.82], "r²SCAN+rVV10": [-3.8, -7.48, -8.15, -8.8], "optB88-vdW": [-3.9, -7.58, -8.25, -8.9], "RPBE": [-4.54, -8.22, -8.89, -9.55]}, "agreement": "The functionals agree on the sign at 300 °C, where they differ by up to 0.74 eV, or 9% of its mean size."}, "O3": {"reaction": "9/4 Co(s) + O3(g) → 3/4 Co3O4(s)", "electronic energy, and free energy at 200, 300 and 400 °C with each gas at 1 bar, in eV": {"rev-vdW-DF2": [-7.45, -6.3, -6.08, -5.86], "r²SCAN+rVV10": [-9.33, -8.19, -7.96, -7.74], "optB88-vdW": [-8.06, -6.91, -6.69, -6.47], "RPBE": [-6.02, -4.87, -4.65, -4.43]}, "agreement": "The functionals agree on the sign at 300 °C, where they differ by up to 3.31 eV, or 52% of its mean size."}}, "decomposition_in_the_gas": {"method": "Single points in Gaussian bases in our DFT code, on PBE0-D3(BJ) structures, for the single steps that a search with the learned potential OrbMol-v2 found likeliest. Saddles have transition-state theory's rates, and bonds that break without one a ceiling, from rejoining at every collision. The rates are for 10 Pa of the vapour in 100 Pa of N2, and are forward ones alone, so less is lost where the products rejoin. Surfaces, chains and routes of several steps aren't counted, and can be far faster. Against 5 measured rates of silanes' and aluminium alkyls' eliminations at high pressure, the rates were off by a mean factor of 18.1 in ωB97M-V, 19.8 in PBE0-D3(BJ) and 86.0 in r²SCAN-D4. As free-energy barriers, in ωB97M-V, 8 differences between them of over 0.2 eV (0.68 on average) were 29% off, and 100% had the right sign. So ωB97M-V missed our pass mark (tenfold, with differences under 50% off and 85% right in sign). No transition metal's rate was checked, nor the slowing at low pressure. These rates aren't in the simulation.", "Co(Me-amd)2": {"fastest_at_400_°C": "Co(Me-amd)2 → CoH(Me-amd) + CH3NC(CH3)NCH2", "log10 of a ceiling on the calculated channels' forward rate per second at 200, 300 and 400 °C": {"ωB97M-V": [-8.4, -3.3, 0.2], "PBE0-D3(BJ)": [-9.8, -4.4, -0.7], "r²SCAN-D4": [-8.3, -3.6, -0.1], "ωB97M(2)": [-9.2, -4.0, -0.3]}}, "O3": {"fastest_at_400_°C": "O3 → O2 + O", "log10 of a ceiling on the calculated channels' forward rate per second at 200, 300 and 400 °C": {"ωB97M-V": [0.5, 1.8, 2.7], "PBE0-D3(BJ)": [0.5, 1.8, 2.7], "r²SCAN-D4": [-1.4, 0.2, 1.4], "ωB97M(2)": [0.3, 1.6, 2.5], "CCSD(T)": [-1.6, 0.1, 1.3]}}}}, "simulated_growth": {"about": "Simulated every 25 °C. Growth is the metal's atoms a nm² in the last cycle, and counts from 0.15. It's unlimited, as in chemical vapour deposition, if it's over 30 or if a dose of the precursor by itself still deposits over a quarter as much after 200 to 1,900 s of it, on the shared steps, which lack any traps or routes that this cycle's add. That deposit may then still be changing, by tenfold or more. What one reactant deposits otherwise is named at about that share, and etching is a net loss of the metal. Such rates assume an endless supply of gas. Self-limited growth needn't be saturated, since the cycle may clear the residues that stop a reactant by itself. A window is where growth is self-limited, the metal's share of the deposit is within 9 at.% of the film's, the precursor doesn't go on depositing with its residues, and no foreign solid is named. One is named only if it's favoured at the end of every dose (in unlimited growth, of the precursor's), among the elements and the incomplete set of compounds, nearly all binary, that were calculated. The face also has to hold over one atom a nm² of each of its foreign elements, even if only in whole ligands, so a solid may be favoured within a window too. Of several, the one that gains most for each of its atoms is named, though another may be more stable. All four functionals put every checked deposition from a halide, a carbonyl or RuO4 too far uphill, by about half of its enthalpy's mean size, so a lack of growth, or etching, may be false even where they agree.", "doubt": "With O2 or O3 alone, all 12 checked published processes of Co, Cu, Ni and W gave oxides, which can't grow in these cycles, so the growth of metallic Co is probably false. With no Hubbard U, rev-vdW-DF2 forms CoO from its elements with a static energy of -1.58 eV, 32% less in size than r²SCAN+rVV10's -2.33, so it may miss an oxide. The precursor's carbon has no sink in the model's main runs, so any that stays shuts the face, and limits the growth by assumption. A lack of deposition by the precursor alone, or a window's upper end, is therefore no sign that it's stable. In the other limit, if its carbon can also become graphite with no barrier, which may be too easy, the precursor alone first goes on depositing at 250 °C in rev-vdW-DF2. Only bare C atoms and chains become graphite, so any other fragments can jam the face, and delay that by over 100 K. CoO leaves as fast as its vapour pressure in the model allows at 650 °C in RPBE. That rate is an upper bound, and the pressure can be several powers of ten off, so any etching, onset or end of growth there is unsure. Each functional takes free Co(Me-amd)2 at its own lowest spin, with 1 unpaired electron in rev-vdW-DF2, but 3 in r²SCAN+rVV10. On the face they all began from rev-vdW-DF2's spin, so one that favours another may bind it too weakly, by up to several tenths of an eV. Near or below the simulated amounts of C*, DFT's layers rebuild the face or react, so their saturation is unsure, and a real face may go on reacting. Whether rev-vdW-DF2 has a window rests on which adsorbates are assumed to crowd each other.", "rev-vdW-DF2": {"outcomes": {"50 to 225 °C": "no growth of Co, with solid Co3O4 favoured", "250 to 275 °C": "self-limited growth, with solid Co3O4 favoured", "300 to 650 °C": "self-limited growth"}, "°C": [100, 150, 200, 250, 300, 350, 400], "Co in a cycle": [0, 0, 0, 1.1, 2.3, 4.4, 4.7], "Co from the precursor alone, with no sink for its carbon": [0, 0, 0, 0, 0, 0, 0], "Co from the precursor alone, if its residues can form solids, and its carbon graphite, with no barrier": [0, 0, 0, 0.4, 1.8, 12, 78], "C left in broken ligands by its first dose": [12, 12, 12, 11, 9.8, 14, 14], "at_225_°C_where_the_cycles_give_no_growth": {"left_on_each_nm2": {"O*": 16, "CoO(Me-amd)*": 2.1}, "most_limiting_step": "The face is still slowly filling with C, of which the doses remove less than they bring."}}, "r²SCAN+rVV10": {"outcomes": {"50 to 350 °C": "no growth of Co, with solid Co3O4 favoured", "375 to 650 °C": "self-limited growth"}, "°C": [100, 150, 200, 250, 300, 350, 400], "Co in a cycle": [0, 0, 0, 0, 0, 0, 2.9], "Co from the precursor alone, with no sink for its carbon": [0.0061, 0, 0, 0, 0, 0, 0], "Co from the precursor alone, if its residues can form solids, and its carbon graphite, with no barrier": [0.0061, 0, 0, 0.0067, 0.32, 2.2, 9.3], "C left in broken ligands by its first dose": [12, 12, 12, 12, 12, 8.2, 9.5], "at_350_°C_where_the_cycles_give_no_growth": {"left_on_each_nm2": {"O*": 17, "CoO(Me-amd)*": 1.4, "CN*": 0.92, "CH3C(O)NC*": 0.86}, "most_limiting_step": "The face is still slowly filling with C, of which the doses remove less than they bring."}}, "optB88-vdW": {"outcomes": {"50 to 250 °C": "no growth of Co, with solid Co3O4 favoured", "275 to 325 °C": "self-limited growth, with solid Co3O4 favoured", "350 to 650 °C": "self-limited growth"}, "°C": [100, 150, 200, 250, 300, 350, 400], "Co in a cycle": [0, 0, 0, 0, 1.5, 3.4, 4.7], "Co from the precursor alone, with no sink for its carbon": [0, 0, 0, 0.02, 0, 0, 0], "Co from the precursor alone, if its residues can form solids, and its carbon graphite, with no barrier": [0, 0, 0, 0.052, 0.79, 2.6, 14], "still_changing_in_the_last_cycle": "275 °C", "C left in broken ligands by its first dose": [12, 12, 12, 12, 10, 11, 14], "at_250_°C_where_the_cycles_give_no_growth": {"left_on_each_nm2": {"O*": 14, "CoO(Me-amd)*": 2.1}, "most_limiting_step": "Co(Me-amd)* → Co* + Me-amd*, in the dose and purge of Co(Me-amd)2. Its barrier on the bare face is 0.20 eV. Made ten times faster both ways, it raises the growth a few cycles later from 2.7e-06 to 2.4e-05, the most of 2 tried that pile up no residue. Over the last 20 of 200 more cycles the mean growth is 2.4e-05 with that haste, and 2.7e-06 without. It makes a bare adatom, which real growth may not need."}}, "RPBE": {"outcomes": {"50 to 525 °C": "no growth of Co, with solid Co3O4 favoured", "550 to 650 °C": "no growth of Co"}, "°C": [100, 150, 200, 250, 300, 350, 400], "Co in a cycle": [0, 0, 0, 0, 0, 0, 0], "Co from the precursor alone, with no sink for its carbon": [0, 0, 0, 0, 0, 0, 0], "Co from the precursor alone, if its residues can form solids, and its carbon graphite, with no barrier": [0, 0, 0, 0, 0, 0, 0], "C left in broken ligands by its first dose": [0, 0, 0, 0, 0, 0, 0], "at_400_°C_where_the_cycles_give_no_growth": {"left_on_each_nm2": {"O*": 9.9}}}, "rev-vdW-DF2, if every adsorbate crowds every other": {"50 to 250 °C": "no growth of Co, with solid Co3O4 favoured", "275 to 300 °C": "no growth of Co, with solid C favoured", "325 to 650 °C": "no growth of Co, with solid Co3O4 favoured"}}, "one_simulated_cycle": {"about": "Cycle 19 of rev-vdW-DF2's simulation at 350 °C, on each nm². Only the largest amounts are given.", "doses": [{"dose": "Co(Me-amd)2", "gases_given_off_less_taken_up": {"H2(g)": 28, "HCN(g)": 18, "Co(Me-amd)2(g)": -4.4, "CO2(g)": 2.9, "H2O(g)": 2.9, "CO(g)": 0.89}, "left_after_its_purge": {"C*": 14, "O*": 4.4, "C2*": 0.089}}, {"dose": "O3", "gases_given_off_less_taken_up": {"O2(g)": 23000000, "O3(g)": -15000000, "CO2(g)": 14}, "left_after_its_purge": {"O*": 14}}]}, "simulated_window_up_to_400_°C": {"rev-vdW-DF2": "300 to 400 °C", "r²SCAN+rVV10": "375 to 400 °C", "optB88-vdW": "350 to 400 °C", "RPBE": "none", "agreement": "The functionals disagree on whether there is one.", "rev-vdW-DF2, if every adsorbate crowds every other": "none", "rev-vdW-DF2, if the steps whose tops weren't found have no barrier": "300 to 400 °C", "what the precursor's own deposition leaves of each window if its carbon can also become graphite with no barrier": {"rev-vdW-DF2": "none", "r²SCAN+rVV10": "none", "optB88-vdW": "none"}, "caveat": "Within rev-vdW-DF2's window, a long dose of the precursor by itself favours solid C. It might go on decomposing on that solid, which the model can't show, so a real window may end far lower.", "solids_within_a_cycle": "At 350 °C rev-vdW-DF2 favours solid C after Co(Me-amd)2, by 0.81 eV an atom; and Co3O4 after O3, by 0.81 eV an atom. The model keeps such atoms on top, for another dose to remove, so a real film may be less pure, or that solid.", "self-limited growth, without the window's other conditions": {"rev-vdW-DF2": "250 to 400 °C", "r²SCAN+rVV10": "375 to 400 °C", "optB88-vdW": "275 to 400 °C", "RPBE": "none"}}}